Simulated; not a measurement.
{"material": "amorphous SiO₂/largely crystalline HfO₂ with an oxide layer of 50% Al and 50% Zr", "family": "dipole layers between amorphous silica and largely crystalline hafnia", "design": {"dopant": "Al", "codopant": "Zr", "share": 50}, "added_cations_1e14_per_cm2": {"Al": 3.63, "Zr": 3.63}, "method": "Learned potentials made this structure. NEP89 quenched the two films, and PET-MAD relaxed them, and then, with every mass set to 25 u, melted the middle of the stack at 5000 K, held it at 3200 K for 4.5 ps, cooled it to 1400 K in 9 ps and then to 100 K, and relaxed it. r²SCAN at 500 eV (PAW, Γ point, dipole correction) then relaxed it for up to 12 steps, towards 0.12 eV/Å. Atoms tagged 0 stayed where the potentials put them, and those tagged 2 moved as one body. The undoped stacks' and crystalline oxides' values were calculated beforehand in the DFT code, with the same PAW files. A threshold shift is the vacuum step of a blank, which is the same stack with a layer of HfO₂, less this stack's.", "check_against_measurements": "This method missed its check: for six elements, differences between mean shifts were 0.32 V off, where 0.25 was allowed and predicting no change gives 0.44. That supports a large change's direction, and not its size. The other quantities are unchecked. Measured with Al alone, in other stacks: +40 mV for each 10¹⁴/cm² (Suarez-Segovia et al., IEEE Electron Device Letters), and +0.12 V for 0.56 nm of its oxide (Zheng et al., IEEE Transactions on Electron Devices, 2022). No measured shift was compared for Zr.", "limits": "There is no silicon channel, gate metal or fixed charge, and the layer was put at the interface by hand. The potentials have no explicit long-range electrostatics. PET-MAD's energies favour large dipoles more than r²SCAN's do, so it probably exaggerates differences between layers. The slab's free faces can set its gap. The melt's height is fixed by an assumed volume for each oxide, which the added thickness mostly repeats.", "note": "This is one small glass. Its step scatters from glass to glass by 0.6 to 1.2 V, depending on the layer, so only the mean of many is a prediction. A state's shares are as the DFT code divides it among the atoms, and another division would give other shares.", "zero_of_the_shifts": "The blank only adds HfO₂ to HfO₂, which should shift nothing, yet its vacuum step lies 0.26 ± 0.05 V from that of the stack with no layer, for an unknown cause. So the zero of these shifts is unsure by about that much, and those from the blank were mostly more negative than the measured ones.", "threshold_shift_of_all_cells_V": {"mean": 0.092, "standard_error": 0.076, "cells": 128, "mean_from_the_stack_with_no_layer": 0.357}, "r2SCAN": {"vacuum_step_hafnia_less_silica_eV": -1.459, "slab_gap_eV": 4.296, "highest_filled_state_shares": {"O": 0.95, "Si": 0.0, "Hf": 0.04, "Zr": 0.01, "Al": 0.0}, "lowest_empty_state_shares": {"O": 0.37, "Si": 0.0, "Hf": 0.29, "Zr": 0.33, "Al": 0.01}, "threshold_shift_V": -0.221, "largest_force_left_eV_per_angstrom": 0.072, "dopants": {"Al": {"effective_coordination_number": 3.89, "oxygen_bond_angstrom": 1.763, "share_of_its_oxygens_on_Si": 0.57, "share_of_its_oxygens_on_Hf": 0.57}, "Zr": {"effective_coordination_number": 5.13, "oxygen_bond_angstrom": 2.06, "share_of_its_oxygens_on_Si": 0.18, "share_of_its_oxygens_on_Hf": 0.71}}, "Si_O_Si_bridges": 42, "oxygens_on_one_Si": 12, "O_O_bonds": 0}, "structure_from_the_learned_potentials": {"cell_angstrom": [10.5, 10.5, 29.0], "elements": "O O Si O O Si O Si Si O O O Si O O O O O O O O O O Si O O O O O Si Si O Si Si O O O O Si O O O O Si Si O Si Si Si O O Si Si O Si O O O Si O O O Si O Si O O Si O O O Si O O Hf O O O Hf O Hf O O O O O O Hf O O Hf O O O O O Hf O Hf O Hf O Hf O Hf Hf O Hf Hf Hf O Hf O O Hf O O Hf O Hf O Hf O O O O O O O O Hf Hf O Hf O O O O Hf O Hf O O O O O O O O Zr O O Al O Al Al O O Zr O Zr Zr O O Al O", "tags": "1011100100000111101111000110011001011110001000101000001011010010000110101212212112111221121111211222112222122221212121221122122111121112222112121111111111111111111111", "positions_angstrom": [[7.183, 7.175, 11.812], [4.267, 9.809, 8.877], [1.66, 1.168, 11.738], [10.117, 3.142, 13.656], [1.059, 10.267, 12.28], [1.011, 0.326, 6.83], [6.202, 9.382, 6.957], [6.892, 10.499, 11.907], [4.406, 6.244, 7.299], [1.91, 1.123, 5.728], [3.037, 5.492, 7.689], [6.726, 3.792, 5.269], [10.164, 8.204, 6.717], [1.193, 6.509, 9.962], [8.979, 4.424, 16.415], [3.488, 8.93, 13.279], [8.247, 1.745, 15.87], [7.624, 4.59, 7.687], [2.931, 9.035, 10.695], [8.344, 5.509, 13.639], [2.591, 1.775, 12.96], [2.515, 0.987, 10.355], [8.337, 10.475, 7.947], [10.288, 6.881, 9.259], [7.386, 8.302, 8.996], [1.749, 3.964, 9.382], [8.002, 9.537, 11.2], [5.408, 3.419, 7.551], [9.9, 5.67, 8.253], [4.143, 8.732, 11.75], [7.462, 6.82, 13.392], [10.489, 1.35, 7.535], [3.357, 1.663, 6.255], [1.57, 5.051, 10.564], [8.288, 2.269, 6.616], [0.354, 4.66, 11.556], [2.977, 5.093, 11.309], [4.318, 1.392, 15.013], [7.88, 8.046, 10.576], [9.252, 4.658, 5.765], [2.946, 2.609, 7.536], [0.332, 9.541, 6.104], [5.437, 9.724, 11.764], [2.288, 4.052, 7.864], [7.985, 3.82, 6.297], [8.599, 2.178, 9.251], [7.628, 2.625, 10.472], [4.647, 9.438, 7.336], [2.803, 10.16, 9.466], [0.233, 6.815, 6.082], [1.908, 10.267, 8.054], [6.268, 4.406, 8.54], [8.918, 1.454, 7.854], [4.84, 5.424, 5.933], [2.762, 1.685, 14.598], [10.433, 8.205, 8.331], [4.517, 7.173, 11.661], [6.558, 3.752, 9.969], [7.622, 9.087, 7.611], [9.244, 7.204, 10.426], [4.16, 0.255, 6.483], [5.475, 5.844, 8.507], [10.13, 3.309, 12.06], [4.175, 7.852, 7.089], [10.364, 5.351, 6.72], [8.543, 8.26, 6.558], [1.026, 4.237, 6.863], [3.984, 5.774, 12.347], [5.115, 4.734, 12.789], [4.233, 2.712, 5.339], [6.79, 1.377, 11.061], [5.255, 3.833, 5.954], [6.499, 3.393, 14.766], [6.568, 0.828, 23.671], [9.586, 4.15, 18.243], [6.571, 4.328, 23.68], [1.317, 0.826, 23.671], [3.057, 2.642, 18.301], [2.612, 9.569, 23.302], [1.557, 8.251, 14.721], [1.267, 6.274, 19.151], [9.338, 2.576, 21.912], [5.175, 9.539, 18.144], [0.444, 4.181, 20.014], [0.21, 2.271, 17.921], [9.01, 7.828, 23.723], [6.616, 6.075, 21.719], [6.562, 2.778, 19.496], [5.699, 1.992, 17.647], [6.613, 9.578, 21.714], [6.522, 6.089, 19.563], [8.047, 9.991, 18.48], [2.627, 9.912, 17.698], [8.15, 7.598, 16.814], [6.617, 2.585, 21.717], [0.935, 7.662, 17.492], [2.809, 4.133, 16.933], [1.365, 6.072, 21.719], [2.615, 2.572, 23.305], [6.569, 7.829, 23.672], [1.397, 2.363, 19.609], [7.696, 4.549, 19.115], [7.864, 9.575, 23.297], [4.085, 9.571, 21.912], [10.451, 0.826, 22.197], [7.865, 2.574, 23.301], [6.154, 6.501, 14.468], [7.865, 6.075, 23.304], [2.614, 6.07, 23.306], [10.45, 7.825, 22.198], [3.758, 7.822, 23.729], [6.552, 9.408, 19.629], [3.763, 4.32, 23.731], [8.339, 2.256, 18.788], [5.199, 7.822, 22.201], [2.614, 7.941, 19.625], [4.087, 6.073, 21.918], [1.07, 9.341, 16.398], [1.316, 7.822, 23.674], [10.454, 4.326, 22.202], [5.383, 4.353, 20.053], [1.45, 9.603, 19.624], [9.009, 0.823, 23.722], [9.336, 9.576, 21.906], [5.825, 6.804, 17.759], [3.757, 0.817, 23.724], [1.367, 2.582, 21.718], [7.878, 8.193, 14.185], [2.79, 0.719, 19.942], [5.574, 0.878, 19.995], [6.408, 7.89, 16.033], [5.204, 4.325, 22.205], [3.165, 5.864, 18.268], [4.068, 0.782, 18.426], [1.038, 4.793, 17.604], [4.09, 2.575, 21.918], [1.363, 9.573, 21.715], [9.013, 4.323, 23.725], [5.199, 0.823, 22.199], [0.136, 8.014, 20.077], [3.988, 7.71, 18.158], [1.32, 4.325, 23.679], [7.766, 7.728, 19.718], [9.337, 6.075, 21.915], [0.227, 0.823, 20.146], [5.238, 7.775, 20.056], [9.71, 9.993, 15.674], [8.561, 3.277, 11.614], [0.419, 2.1, 11.351], [6.187, 1.544, 15.695], [2.207, 2.902, 15.457], [0.024, 9.892, 18.093], [5.368, 4.785, 14.515], [9.731, 6.115, 18.729], [3.232, 7.624, 14.599], [8.196, 9.872, 14.7], [1.954, 0.269, 14.966], [4.162, 7.924, 16.047], [9.194, 0.932, 17.522], [4.361, 4.718, 15.908], [9.287, 8.059, 18.348], [8.55, 3.778, 14.692], [7.416, 0.352, 13.412], [6.703, 9.937, 15.77], [1.861, 9.609, 13.61], [3.241, 6.171, 13.733]]}, "structure_after_r2SCAN": {"cell_angstrom": [10.5, 10.5, 29.0], "elements": "O O Si O O Si O Si Si O O O Si O O O O O O O O O O Si O O O O O Si Si O Si Si O O O O Si O O O O Si Si O Si Si Si O O Si Si O Si O O O Si O O O Si O Si O O Si O O O Si O O Hf O O O Hf O Hf O O O O O O Hf O O Hf O O O O O Hf O Hf O Hf O Hf O Hf Hf O Hf Hf Hf O Hf O O Hf O O Hf O Hf O Hf O O O O O O O O Hf Hf O Hf O O O O Hf O Hf O O O O O O O O Zr O O Al O Al Al O O Zr O Zr Zr O O Al O", "tags": "1011100100000111101111000110011001011110001000101000001011010010000110101212212112111221121111211222112222122221212121221122122111121112222112121111111111111111111111", "positions_angstrom": [[7.048, 7.125, 11.674], [4.267, 9.809, 8.877], [1.601, 1.236, 11.598], [10.074, 3.175, 13.578], [0.94, 10.342, 12.076], [1.011, 0.326, 6.83], [6.202, 9.382, 6.957], [6.755, 10.472, 11.798], [4.406, 6.244, 7.299], [1.91, 1.123, 5.728], [3.037, 5.492, 7.689], [6.726, 3.792, 5.269], [10.164, 8.204, 6.717], [1.198, 6.514, 9.944], [8.752, 4.531, 16.183], [3.293, 8.956, 13.158], [8.041, 1.817, 15.73], [7.624, 4.59, 7.687], [2.814, 9.02, 10.601], [8.17, 5.493, 13.495], [2.495, 1.83, 12.845], [2.547, 1.03, 10.288], [8.337, 10.475, 7.947], [10.288, 6.881, 9.259], [7.386, 8.302, 8.996], [1.684, 3.94, 9.347], [7.924, 9.507, 11.206], [5.408, 3.419, 7.551], [9.9, 5.67, 8.253], [4.003, 8.705, 11.669], [7.296, 6.81, 13.27], [10.489, 1.35, 7.535], [3.357, 1.663, 6.255], [1.452, 5.02, 10.518], [8.288, 2.269, 6.616], [0.141, 4.697, 11.415], [2.815, 4.976, 11.324], [4.06, 1.398, 15.002], [7.85, 8.025, 10.551], [9.252, 4.658, 5.765], [2.946, 2.609, 7.536], [0.332, 9.541, 6.104], [5.316, 9.669, 11.682], [2.288, 4.052, 7.864], [7.985, 3.82, 6.297], [8.599, 2.178, 9.251], [7.556, 2.567, 10.43], [4.647, 9.438, 7.336], [2.795, 10.179, 9.43], [0.233, 6.815, 6.082], [1.908, 10.267, 8.054], [6.268, 4.406, 8.54], [8.918, 1.454, 7.854], [4.84, 5.424, 5.933], [2.548, 1.747, 14.485], [10.433, 8.205, 8.331], [4.334, 7.137, 11.607], [6.538, 3.747, 9.964], [7.622, 9.087, 7.611], [9.245, 7.225, 10.43], [4.16, 0.255, 6.483], [5.475, 5.844, 8.507], [10.035, 3.31, 11.983], [4.175, 7.852, 7.089], [10.364, 5.351, 6.72], [8.543, 8.26, 6.558], [1.026, 4.237, 6.863], [3.796, 5.75, 12.309], [4.942, 4.733, 12.731], [4.233, 2.712, 5.339], [6.658, 1.306, 10.883], [5.255, 3.833, 5.954], [6.326, 3.388, 14.607], [6.241, 0.988, 23.438], [9.287, 4.3, 18.032], [6.244, 4.487, 23.448], [0.99, 0.985, 23.438], [2.8, 2.803, 18.101], [2.286, 9.728, 23.069], [1.293, 8.318, 14.515], [0.972, 6.403, 18.938], [9.011, 2.735, 21.679], [4.907, 9.694, 17.905], [0.13, 4.326, 19.803], [-0.046, 2.428, 17.705], [8.683, 7.987, 23.49], [6.289, 6.234, 21.486], [6.266, 2.93, 19.255], [5.463, 2.101, 17.449], [6.286, 9.737, 21.481], [6.199, 6.224, 19.332], [7.782, 10.14, 18.316], [2.366, 9.98, 17.499], [7.855, 7.699, 16.625], [6.29, 2.744, 21.484], [0.643, 7.758, 17.277], [2.57, 4.284, 16.746], [1.038, 6.231, 21.486], [2.288, 2.731, 23.072], [6.242, 7.988, 23.44], [1.117, 2.524, 19.388], [7.34, 4.704, 18.78], [7.537, 9.734, 23.065], [3.758, 9.73, 21.679], [10.124, 0.985, 21.965], [7.538, 2.733, 23.069], [5.983, 6.511, 14.334], [7.538, 6.234, 23.071], [2.287, 6.229, 23.074], [10.123, 7.984, 21.965], [3.431, 7.981, 23.496], [6.252, 9.556, 19.406], [3.436, 4.48, 23.498], [8.086, 2.42, 18.643], [4.872, 7.982, 21.968], [2.298, 8.073, 19.439], [3.76, 6.232, 21.686], [0.799, 9.419, 16.189], [0.99, 7.981, 23.441], [10.127, 4.485, 21.969], [5.074, 4.496, 19.83], [1.161, 9.748, 19.415], [8.682, 0.982, 23.49], [9.009, 9.735, 21.673], [5.509, 6.951, 17.558], [3.43, 0.976, 23.492], [1.04, 2.741, 21.485], [7.674, 8.225, 13.992], [2.488, 0.866, 19.692], [5.249, 1.024, 19.77], [6.112, 7.956, 15.846], [4.877, 4.484, 21.972], [2.879, 6.032, 18.035], [3.784, 0.926, 18.184], [0.775, 4.916, 17.419], [3.763, 2.734, 21.685], [1.036, 9.732, 21.482], [8.686, 4.482, 23.492], [4.872, 0.982, 21.966], [-0.178, 8.172, 19.853], [3.67, 7.892, 17.972], [0.993, 4.484, 23.447], [7.443, 7.861, 19.487], [9.01, 6.234, 21.682], [-0.084, 0.988, 19.901], [4.913, 7.938, 19.825], [9.458, 10.048, 15.496], [8.44, 3.143, 11.653], [0.377, 2.182, 11.207], [5.98, 1.576, 15.531], [2.001, 3.002, 15.291], [-0.232, 10.01, 17.879], [5.237, 4.793, 14.435], [9.432, 6.248, 18.532], [2.95, 7.662, 14.444], [7.971, 9.883, 14.546], [1.697, 0.346, 14.785], [3.884, 8.027, 15.853], [8.961, 1.07, 17.402], [4.224, 4.747, 15.815], [8.985, 8.19, 18.145], [8.396, 3.744, 14.511], [7.221, 0.415, 13.291], [6.474, 9.986, 15.583], [1.663, 9.671, 13.435], [2.999, 6.174, 13.654]]}, "run_times": ["melt and quench of 2 cells with the learned potential PET-MAD, 64 runs (166 atoms): 2,160 to 4,729 s each on 4 vCPUs (Intel Xeon).", "r²SCAN relaxation, 128 runs (166 atoms): 83 to 837 s each on 16 vCPUs (AMD EPYC, Intel Xeon).", "HSE06 single point, 4 runs (166 atoms): 379 to 714 s each on 16 vCPUs (AMD EPYC, Intel Xeon)."]}